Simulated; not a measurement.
{"property": "capture of carriers at a defect's level", "host": "germanium", "formula": "Ge", "space_group": "Fd-3m", "defect": "Cd on a site of Ge", "symbol": "Cd_Ge", "level": "(0/-1)", "method": "Every value is calculated by DFT, and not measured, in a plane-wave PAW program. The cell has 216 sites, on the measured lattice (at 298 K, doi:10.1107/S0021889875010965). Each charge's start came from a search of many sites, shapes and spins in r²SCAN and HSE06. HSE06 relaxed those starts. To find two states that a downhill path joins, one charge's structure is then given the other charge and relaxed. There is no spin–orbit coupling, dispersion term, vibrational entropy or narrowing of the gap by vibrations.", "no_result_in_HSE06": "Cd_Ge(-1) has a carrier that is spread over the cell. When the lowest Cd_Ge(0) was given an electron, a carrier stayed spread over the cell as it relaxed. No two localised states with their level in the gap were obtained. So it has no curves, which doesn't show that the real defect lacks this level.", "run_times": ["HSE06 relaxation and search for lower electronic states in the DFT code, 3 runs (216 atoms): 51 to 58 s each on one H200."]}